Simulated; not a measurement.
{"formula": "LaCuW2O8", "space_group": "P-1", "property": "spin–orbit splittings at the band edges", "method": {"name": "r²SCAN with spin–orbit coupling", "program": "dft", "known_error": "In our tests on 11 semiconductors with no atom heavier than tellurium, r²SCAN's split-off energies were typically 5% under the measured ones (in Carrier and Wei, arXiv:cond-mat/0403409), while its gaps are usually too narrow, and its spin splittings have had only one test against measurement (Sakano et al., arXiv:1205.3005)."}, "notes": ["The bands, and so the gap, were made self-consistent with spin–orbit coupling, with no atom moved.", "The crystal has an inversion, which with time reversal keeps every level twofold, so no band's spins are split.", "Coordinates of k are in the reciprocal axes of the conventional cell.", "The remaining notes are on the crystal's structure and ground state.", "A crystal with this formula and space group has been made, but this one began from another, predicted structure, and needn't have the same arrangement of atoms.", "r²SCAN binds monovalent Cu in oxides too weakly against divalent Cu and the metal, by about 0.1 eV for each Cu atom in our test against measurement. So it makes Cu₂O unstable against CuO and Cu, though the real one is stable.", "r²SCAN puts Cu's and Ag's filled d levels too high, so such a compound's gap is typically 0.8 to 1.5 eV too narrow, and can close."], "structure": {"cell": {"a": 4.969, "b": 6.058, "c": 6.368, "alpha": 109.22, "beta": 92.69, "gamma": 110}, "sites": [["La", "1a", 0, 0, 0], ["Cu", "1f", 0.5, 0, 0.5], ["W", "2i", 0.2441, 0.477, 0.6627], ["O", "2i", 0.022, 0.6854, 0.6568], ["O", "2i", 0.0174, 0.2599, 0.7705], ["O", "2i", 0.4694, 0.299, 0.5217], ["O", "2i", 0.4863, 0.7207, 0.9109]], "relaxed_in": "r²SCAN", "starting_structure": "a calculated one from the Alexandria database"}, "values": {"r²SCAN_gap_without_the_coupling_eV": 1.58, "r²SCAN_gap_with_the_coupling_eV": 1.55, "valence_top_at": "zone-boundary point k = (0.5, −0.5, 0)", "conduction_bottom_at": "near k = (0.19, −0.5, 0.57)", "valence_spin_splitting_meV": 0, "valence_spin_splitting_coefficient_α_eV_Å": 0, "conduction_spin_splitting_meV": 0, "conduction_spin_splitting_coefficient_α_eV_Å": 0}, "ground_state": {"method": "r²SCAN", "program": "dft", "energy_above_hull_meV_per_atom": 26, "magnetic_order": "none"}, "notes_on_the_results": {"notes": ["Without the coupling, neither edge is a threefold level that lies clear of the other bands, so no split-off energy is given.", "The remaining notes are on the crystal's structure and ground state.", "Another structure of this formula, a measured one (COD 2002489) in space group P-1 too but with its atoms arranged differently, lies 13 meV per atom below the crystal."]}, "run_times": {"this_property": ["r²SCAN+SOC single point with band energies (12 atoms, 64 k-points, with a search for the band edges over many further k-points): 17 s on 16 vCPUs (AMD EPYC)."]}}